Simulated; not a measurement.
{"formula": "Bi4Ru6O19", "space_group": "P1", "property": "altermagnetism and spin splitting", "method": {"name": "r²SCAN", "program": "dft", "known_error": "Its classing of a given order agreed with a second analysis for all 137 antiferromagnets in our tests, so it is as sure as the calculated order and structure."}, "notes": ["The values leave out spin–orbit coupling.", "The remaining notes are on the crystal's structure and ground state.", "The ground state's band edges weren't searched for again with spin–orbit coupling, so its gap with that may be too wide. The ground state's two gaps alone don't show whether spin–orbit coupling has inverted the bands.", "The magnetic orders were compared without spin–orbit coupling, which is strong on Ru, and can change which is lowest.", "r²SCAN can choose the wrong magnetic order, or give one to a crystal that really has none."], "caution": "The crystal's structure or ground state is in some doubt; see the notes after the results.", "values": {"is_altermagnet": false, "largest_spin_moment_within_a_sphere_μB": 0.92}, "structure": {"cell": {"a": 7.716, "b": 7.771, "c": 7.792, "alpha": 109.41, "beta": 109.27, "gamma": 109.14}, "sites": [["Bi", "1a", 0, 0, 0], ["Bi", "1a", 0.0005, 0.2897, 0.6867], ["Bi", "1a", 0.2981, 0.5948, 0.2796], ["Bi", "1a", 0.6106, 0.3103, 0.0102], ["Ru", "1a", 0.1181, 0.9284, 0.4788], ["Ru", "1a", 0.3461, 0.7977, 0.8414], ["Ru", "1a", 0.4798, 0.4294, 0.6225], ["Ru", "1a", 0.4884, 0.1555, 0.3514], ["Ru", "1a", 0.6239, 0.7993, 0.1186], ["Ru", "1a", 0.8455, 0.6615, 0.4906], ["O", "1a", 0.0349, 0.2995, 0.9879], ["O", "1a", 0.0466, 0.6735, 0.726], ["O", "1a", 0.2573, 0.9186, 0.3099], ["O", "1a", 0.2824, 0.236, 0.6694], ["O", "1a", 0.3026, 0.2896, 0.309], ["O", "1a", 0.3101, 0.561, 0.6169], ["O", "1a", 0.311, 0.6295, 0.9872], ["O", "1a", 0.3486, 0.9335, 0.683], ["O", "1a", 0.3551, 0.0467, 0.0436], ["O", "1a", 0.5961, 0.6017, 0.2374], ["O", "1a", 0.6351, 0.0012, 0.3592], ["O", "1a", 0.645, 0.5848, 0.9229], ["O", "1a", 0.6553, 0.2936, 0.655], ["O", "1a", 0.6623, 0.9734, 0.9835], ["O", "1a", 0.6797, 0.6584, 0.6198], ["O", "1a", 0.7138, 0.3573, 0.3437], ["O", "1a", 0.9274, 0.9627, 0.2717], ["O", "1a", 0.9758, 0.618, 0.3089], ["O", "1a", 0.9781, 0.9736, 0.6535]], "relaxed_in": "r²SCAN", "starting_structure": "a calculated one from the Alexandria database"}, "ground_state": {"method": "r²SCAN", "program": "dft", "energy_above_hull_meV_per_atom": 77, "magnetic_order": "antiferromagnetic"}, "notes_on_the_results": {"notes": ["In the calculated order, spins are opposed in all of the Ru1–Ru6 pairs at 2.48 Å and in all of the Ru2–Ru5 pairs at 2.48 Å. An element's sites are numbered as they come in the structure. The real crystal's pattern can be another.", "It isn't an altermagnet, since a translation takes one spin's atoms to the other's, which makes the two spins' bands the same at every k-point. None of the orders that were searched is one.", "The remaining notes are on the crystal's structure and ground state.", "The crystal's relaxation began in space group I23 with 29 atoms in the primitive cell, and didn't keep that symmetry.", "Against the structure on which the magnetic orders were first compared, the lowest one's relaxation strains the crystal by up to 1.4% and shifts atoms by up to 0.60 Å.", "Without a U, the gap in r²SCAN of a compound with moments on an open d shell can be several times too narrow."]}}